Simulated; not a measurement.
{"formula": "Rb3TlMn2Br8", "space_group": "P-3m1", "property": "effective masses", "method": {"name": "r²SCAN+U+rVV10 without spin–orbit coupling or phonons, as the bare bands' conductivity masses, averaged over each edge's carriers at 300 K", "program": "The DFT code and BoltzTraP2 26.3.1"}, "notes": ["A carrier's mass is the harmonic mean over directions.", "The distance to the next band is the least at one k-point, among the states within 0.1 eV of the edge.", "Spin–orbit coupling on its heavy atoms can change the masses markedly.", "The moments are held in their order, which a real crystal may have lost at 300 K. Another order, even of nearly the same energy, can halve or double a heavy mass.", "These masses can depend strongly on the U, and with the same U two codes differed by a quarter in one of our tests. Real carriers in such a crystal may hop as small polarons, which are left out.", "Coordinates of k are in the reciprocal axes of the conventional cell.", "The remaining notes are on the crystal's structure and ground state.", "In our tests on five chlorides and bromides, the gap in r²SCAN with a U was up to 1.5 eV too narrow.", "With spin–orbit coupling a gap in r²SCAN+U+rVV10 is usually too narrow, so it needn't be nearer the real one than the gap without.", "r²SCAN+U+rVV10 can choose the wrong magnetic order, or give one to a crystal that really has none."], "caution": "Some of these results are doubtful; see the notes after them.", "structure": {"cell": {"a": 7.913, "c": 9.783}, "sites": [["Rb", "1a", 0, 0, 0], ["Rb", "2d", "1/3", "2/3", 0.4091], ["Tl", "1b", 0, 0, 0.5], ["Mn", "2d", "1/3", "2/3", 0.8281], ["Br", "2d", "1/3", "2/3", 0.0768], ["Br", "6i", 0.17, 0.83, 0.7109]], "relaxed_in": "r²SCAN+U+rVV10 (U = 1.7 eV on Mn)", "starting_structure": "a calculated one from the Alexandria database"}, "values": {"electron_mass_mₑ": 2.8, "electron_masses_by_direction_mₑ": {"in the ab plane": 2.0, "along c": 12}, "electron_density_of_states_mass_mₑ": 7.0, "effective_density_of_conduction_states_at_300_K_per_cm3": 4.6e+20, "conduction_bottom_at": "near k = (0.44, 0, 0.19)", "distance_to_the_next_conduction_band_of_its_spin_eV": 0.12, "hole_mass_mₑ": 4.5, "hole_masses_by_direction_mₑ": {"in the ab plane": 3.6, "along c": 9.2}, "hole_density_of_states_mass_mₑ": 5.7, "effective_density_of_valence_states_at_300_K_per_cm3": 3.4e+20, "valence_top_at": "K", "distance_to_the_next_valence_band_of_its_spin_eV": 0.32}, "ground_state": {"method": "r²SCAN+U+rVV10", "program": "dft", "energy_above_hull_meV_per_atom": 96, "magnetic_order": "antiferromagnetic"}, "notes_on_the_results": {"notes": ["HSE06 puts the conduction bottom at M, so the electrons' masses may differ from these."], "on_the_method": {"known_error": "We have no test on magnets or on bands as narrow as its holes', whose masses depend strongly on the functional and the U, and whose real carriers often hop as small polarons."}}, "run_times": {"this_property": ["r²SCAN+U+rVV10 single point with band energies, 5 runs (14 atoms, 100 k-points, spin-polarised): from 17 s (bands at 1 k-point) to 2.8 min (bands at 320 k-points) on 16 vCPUs (Intel Xeon), summing to 7.0 min.", "BoltzTraP2, band interpolation and Boltzmann transport (14 atoms, 14 bands, 120 irreducible k-points): 4 s on 4 vCPUs (AMD EPYC).", "Together these used 1.9 vCPU-hours."]}}